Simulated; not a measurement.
{"step": "CH4* → CH3* + H*", "face": "Rh(100)", "about": "Part of a network of reactions for the thermal atomic layer deposition of Rh on itself. The slab was cut from the crystal at rev-vdW-DF2's lattice (a = 3.811 Å), and is 7.6 Å thick, with its lowest 60% of atoms held. In rev-vdW-DF2 its surface energy is 14% above that of the lowest face that was tried, (111). In rev-vdW-DF2's tests of this slab with Cl, CO and an adatom, a finer k-mesh than the energies' moved an energy of adsorption by up to 0.01 eV (0.6%), a wider cell (where the site was the same) by 0.007 eV (0.4%), and more held layers by 0.02 eV (1.1%), where the percentages are of those energies' mean size.", "method": "Plane-wave PAW DFT in our DFT code. rev-vdW-DF2 made the structures and vibrations, from starts that learned potentials proposed, and r²SCAN+rVV10, optB88-vdW and RPBE are single points on those structures. optB88-vdW is close kin to rev-vdW-DF2, so their agreement shows little, and RPBE has no dispersion, so it binds large fragments too weakly. A star marks what is adsorbed. Each fragment is alone in its cell on a clean face, where a film that grows is crowded and rough. Energies are electronic, with no zero-point energy unless they say so. The slab is Rh80, with its lowest 48 atoms held, in a cell of 1.16 nm² by 25 Å, with a dipole correction. Its k-mesh is 2×2 shifted for structures and 3×3 for energies, which are extrapolated from a Gaussian smearing of 0.2 eV. Each energy had a search for lower electronic states. rev-vdW-DF2's also tested for a magnet, and the other methods have spin only where it found one. Wavenumbers are with the slab held still, so by the reduced mass the stretch of a bond to one of its atoms is too low, by up to about half where that atom is much the lighter. Reactants and products are each at their lowest found, and apart, from runs that aren't among those timed here. Free molecules and solids were relaxed in rev-vdW-DF2 too, in cells and meshes of their own, and each method has one cutoff for them and the slab. Atoms count as bonded within 1.22 times the sum of their covalent radii plus 0.1 Å, and hollows of different stacking aren't told apart.", "search": "The learned potential PET-MAD began 18 scans and 40 guesses with the bonds half made, and refined the lowest, which it also tried at 24 other places. Another learned potential climbed from 32 copies of the lowest tops. DFT tried 2 of the lowest paths, and a lower one may exist. Moves between sites and conformers are taken to be faster than the step. One calculator jumped between all these structures, which is the likely cause of any warning on its trajectory's energy.", "known_errors": ["Against 15 barriers of small molecules on Ru, Rh, Ir and NiAl, derived from measurements (three are those of functionals that match molecular beams, one of them RPBE), the mean absolute error was 0.41 eV (46% of the mean size) in rev-vdW-DF2, 0.50 (55%) in r²SCAN+rVV10, 0.35 (39%) in optB88-vdW and 0.16 (18%) in RPBE. On average rev-vdW-DF2 put the 7 from the gas 0.56 eV (77%) too low, the 5 splittings on the surface 0.29 eV (31%) too low and the 3 recombinations 0.28 eV (22%) too high. In rev-vdW-DF2, 29 differences between them of over 0.2 eV (0.87 on average) were 58% off, and 86% had the right sign. So rev-vdW-DF2 missed our pass mark (0.2 eV and 25%, with differences under 50% off and 85% right in sign). RPBE met it. Trends between faces are barely tested. No measured case had a halogen, a precursor or a large ligand, or was on Mo or a silicide.", "A random 162 steps were searched again on PET-MAD alone, about three times as hard and from another seed. In rev-vdW-DF2 its top was over 0.1 eV lower (about 14% of a typical barrier) in 24, and that much higher in 11. Only 10 of the lower ones were converged saddles that lead to the products, and those were at most 0.5 eV lower.", "As a test of the program alone, VASP made r²SCAN+rVV10 single points on the same structures for 1099 steps of smaller fragments without spin. Its barriers differed from our DFT code's by a mean 0.004 eV (0.6% of their mean size), and by at most 0.03."], "outcome": "The top is a saddle that was converged on DFT's forces, with a negative curvature along its mode. DFT relaxations from its two sides gave the structures before and after it. Those could stop at 0.05 eV/Å, so either may be a shelf and no true minimum.", "top_above_the_reactants_eV": {"rev-vdW-DF2": 0.47, "r²SCAN+rVV10": 0.42, "optB88-vdW": 0.56, "RPBE": 0.75, "range": "0.33 eV, 60% of their mean size (0.14 eV without RPBE)"}, "top_above_the_free_molecule_eV": {"rev-vdW-DF2": 0.32, "r²SCAN+rVV10": 0.2, "optB88-vdW": 0.37, "RPBE": 0.87, "range": "0.67 eV, 152% of their mean size (0.17 eV without RPBE)", "signs": "agree"}, "reaction_energy_eV": {"rev-vdW-DF2": -0.12, "r²SCAN+rVV10": -0.27, "optB88-vdW": 0.0, "RPBE": 0.28, "range": "0.55 eV, 328% of their mean size (0.27 eV without RPBE)", "signs": "differ, but only by RPBE's"}, "rates": {"about": "By transition-state theory, at kT/h over the highest in free energy of the top and the two sides, with no tunnelling, diffusion or count of equivalent paths. Where two fragments meet, a constant is per site, and is to be multiplied by both coverages. The adsorbate's atoms vibrate harmonically on a rigid slab, with imaginary modes and those under 50 cm⁻¹ raised to that, which understates the entropy of what is loosely bound.", "°C": [200, 300, 400], "forward": {"rev-vdW-DF2_zero_point_change_to_the_top_eV": -0.12, "rev-vdW-DF2_prefactor_over_the_top_at_300_°C_per_s": "9.0e+10", "log10_rate_constant_per_s": {"rev-vdW-DF2": [7.2, 7.8, 8.3], "r²SCAN+rVV10": [7.8, 8.3, 8.7], "optB88-vdW": [6.2, 7.1, 7.6], "RPBE": [4.3, 5.4, 6.3], "range": [3.5, 2.9, 2.4], "range_without_RPBE": [1.6, 1.2, 1.1]}}, "backward": {"rev-vdW-DF2_zero_point_change_to_the_top_eV": 0.02, "rev-vdW-DF2_prefactor_over_the_top_at_300_°C_per_s": "4.5e+13", "log10_rate_constant_per_s": {"rev-vdW-DF2": [7.1, 8.3, 9.2], "r²SCAN+rVV10": [6.1, 7.5, 8.4], "optB88-vdW": [7.4, 8.5, 9.3], "RPBE": [8.5, 9.5, 10.1], "range": [2.4, 2.0, 1.7], "range_without_RPBE": [1.3, 1.0, 0.9]}}, "from_the_gas": {"about": "Of an ideal gas that is trapped at every collision, and then either leaves or takes this step, on 15 sites a nm².", "collisions_per_site_and_s_at_10_Pa": [20000.0, 18000.0, 17000.0], "log10_chance_per_collision": {"rev-vdW-DF2": [-3.8, -3.3, -2.9], "r²SCAN+rVV10": [-2.5, -2.2, -2.0], "optB88-vdW": [-4.4, -3.7, -3.3], "RPBE": [-9.7, -8.2, -7.1], "range": [7.2, 6.0, 5.1], "range_without_RPBE": [1.9, 1.5, 1.3]}}}, "in_rev-vdW-DF2": {"apart": {"CH4*": "no bond to the slab", "CH3*": "C to 2 Rh; H to 1 Rh", "H*": "H to 2 Rh"}, "along_the_path": {"before": {"eV_against_the_top_on_the_structures_mesh": -0.48, "parting_C1–H3_Å": 1.11, "bonded": "no bond to the slab"}, "top": {"eV_against_the_top_on_the_structures_mesh": 0.0, "parting_C1–H3_Å": 1.53, "bonded": "C to 1 Rh; H to 2 Rh"}, "after": {"eV_against_the_top_on_the_structures_mesh": -0.55, "parting_C1–H3_Å": 2.7, "bonded": "C to 2 Rh; H to 2 Rh; H to 1 Rh"}}, "at_the_top": {"bonds_to_the_slab_Å": {"C1–Rh(s)": [2.2], "H3–Rh(s)": [1.68, 1.97]}, "own_bonds_Å": {"C1–H2": 1.1, "C1–H4": 1.1, "C1–H5": 1.1}, "bader_charge_e": -0.04, "bader_charges_e": {"C1": -0.17, "H2": 0.04, "H3": 0.0, "H4": 0.05, "H5": 0.04}, "work_function_eV": {"clean": 5.37, "with_it": 5.07}, "d_band_centre_of_the_bonded_atoms_when_clean_eV": -1.69, "largest_move_of_a_slab_atom_Å": 0.13, "wavenumbers_cm-1": "814i 52 80 145 289 405 790 856 1167 1379 1392 1579 2926 3021 3061", "structure_Å": "C1 0.00 0.00 2.33; H2 0.36 0.92 2.79; H3 1.11 0.00 1.28; H4 -1.10 -0.04 2.38; H5 0.43 -0.88 2.81; Rh(s) -0.12 0.00 0.13; Rh(s) 2.62 0.00 0.01"}}, "notes": ["In RPBE the reactant lies above the free molecule at this structure, so that method's rates here mean little.", "No barrier was sought between the gas and its adsorbed state."], "run_times": ["a search for a fragment's poses with the learned potential PET-MAD (85 atoms): 132 s on 16 vCPUs (AMD EPYC).", "a search for a step's saddles with the learned potential PET-MAD (85 atoms): 455 s on 16 vCPUs (AMD EPYC).", "rev-vdW-DF2 search for a saddle and its ends in our DFT code, with the learned potential PET-MAD choosing the steps (85 atoms): 1,421 s on 16 vCPUs (AMD EPYC).", "rev-vdW-DF2 relaxation of a slab in our DFT code (80 atoms): 67 s on 16 vCPUs (Intel Xeon).", "rev-vdW-DF2 single point on a slab in our DFT code, with a search for lower electronic states, 3 runs (80 to 85 atoms): 36 to 814 s each on 16 vCPUs (AMD EPYC).", "r²SCAN+rVV10 single point on a slab in our DFT code, with a search for lower electronic states, 2 runs (80 to 85 atoms): 157 to 226 s each on 16 vCPUs (AMD EPYC).", "optB88-vdW single point on a slab in our DFT code, with a search for lower electronic states, 2 runs (80 to 85 atoms): 129 to 290 s each on 16 vCPUs (Intel Xeon).", "RPBE single point on a slab in our DFT code, with a search for lower electronic states, 2 runs (80 to 85 atoms): 90 to 153 s each on 16 vCPUs (AMD EPYC, Intel Xeon).", "searches for saddles and their ends with a learned potential, and not DFT (85 atoms): 15 s on one shared H100.", "rev-vdW-DF2 force constants of an adsorbate by finite differences in our DFT code (85 atoms): 811 s on 16 vCPUs (Intel Xeon)."]}